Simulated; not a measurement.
{"formula": "RbKV2Br8", "space_group": "R-3", "property": "magnetic ground state among collinear orders", "method": {"name": "r²SCAN+U+rVV10 (U = 1 eV on V)", "program": "dft", "known_error": "On oxides and halides with a U in our tests, it told rightly whether a magnet has a net moment or is an antiferromagnet in 158 of 184, missed measured ordered moments by 0.3 μB on average, and gave an order to 10 of 11 that really have none. Its competing phases and elements may have used any of our builds. Put on one zero, their energies agreed within 0.13 meV per atom in nine of ten, but about one magnetic run in fifty ended in another state."}, "notes": ["The moments are spins alone, and a site's is that within a sphere whose radius is about 0.4 of its atom's shortest bond.", "In our tests on five chlorides and bromides, the gap in r²SCAN with a U was up to 1.5 eV too narrow."], "caution": "Some of these results are doubtful; see the notes after them.", "values": {"magnetic_order": "ferromagnetic", "kind_of_order_is_decided_in_this_method": false, "net_moment_μB_per_formula_unit": 4.0, "magnetisation_T": 0.11, "site_moments_μB": {"V": 1.76}}, "structure": {"cell": {"a": 7.073, "c": 28.857}, "sites": [["Rb", "3a", 0, 0, 0], ["K", "3b", 0, 0, 0.5], ["V", "6c", 0, 0, 0.2567], ["Br", "6c", 0, 0, 0.3388], ["Br", "18f", 0.0104, 0.3897, 0.5635]], "relaxed_in": "r²SCAN+U+rVV10 (U = 1 eV on V)", "starting_structure": "a calculated one from the Alexandria database"}, "ground_state": {"method": "r²SCAN+U+rVV10", "program": "dft", "energy_above_hull_meV_per_atom": 81}, "notes_on_the_results": {"notes": ["The lowest orders that were compared lie within 1 meV per magnetic atom of each other, so in this method the crystal would order only below about 10 K, if at all, unless other pairs of spins couple more strongly.", "The magnetic order is undecided, since the lowest states are too close to rank with confidence. One of them has opposed spins and no net moment, and the values are for another.", "This is the lowest state found from nine collinear starts. The gap depends on the order: in r²SCAN+U+rVV10 and on the same k-points, another state, with opposed spins and no net moment, has a gap that is 0.13 eV wider.", "The electrons with a U may settle in several states, and this is the lowest that a search found in this cell."]}}